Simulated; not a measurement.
{"formula": "LaFe2SiN", "space_group": "Cmcm", "property": "Bader charges", "method": {"name": "r²SCAN, with Bader's analysis of the density", "program": "our DFT code", "known_error": "In our tests on over 100 crystals, our DFT code's and VASP's mean charges of an element differed by 0.01 e in the median, and by about 0.3 e at most, in perchlorates, where our DFT code's match a calculation with all the electrons."}, "notes": ["A Bader charge is not an oxidation state: in a salt it's usually smaller, and in an alloy it also counts how the atoms share the space.", "Our own script averages the atoms' charges, and gives any maximum of the density on a bond between two like atoms of a non-metal or metalloid to those atoms.", "Electrons between the atoms, as in an electride, count as an atom's unless the density has a maximum there.", "The remaining notes are on the crystal's structure and ground state.", "r²SCAN can give a metal moments that are too large, or that the real one lacks, and can choose the wrong order."], "caution": "The crystal's structure or ground state is in some doubt; see the notes after the results.", "values": {"mean_charges_e": {"La": 1.68, "Fe": 0.36, "Si": -0.8, "N": -1.59}, "mean_basin_volumes_Å3": {"La": 18.8, "Fe": 12.6, "Si": 18.0, "N": 12.8}}, "structure": {"cell": {"a": 3.73, "b": 11.065, "c": 7.247}, "sites": [["La", "4c", 0, 0.4564, 0.25], ["Fe", "8f", 0, 0.1684, 0.0528], ["Si", "4c", 0, 0.7304, 0.25], ["N", "4a", 0, 0, 0]], "relaxed_in": "r²SCAN", "starting_structure": "a calculated one from the Alexandria database"}, "ground_state": {"method": "r²SCAN", "program": "our DFT code", "energy_above_hull_meV_per_atom": 78, "magnetic_order": "antiferromagnetic"}, "notes_on_the_results": {"notes": ["The remaining notes are on the crystal's structure and ground state.", "The ground state's bands, in r²SCAN, touch or overlap only slightly, and that functional can close a real gap."]}, "run_times": {"this_property": ["Our DFT code, r²SCAN single point with Bader charges (20 atoms, 120 k-points, spin-polarised): 51 s on 16 vCPUs (AMD EPYC)."]}}